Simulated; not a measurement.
{"formula": "TiPtAl", "space_group": "P6_3/mmc", "property": "relaxed structure and formation energy", "method": {"name": "r²SCAN", "program": "dft", "known_error": "On alloys and other crystals with few anions or none in our tests, it missed measured formation enthalpies by 0.05 eV per atom and volumes by 1.5% on average."}, "notes": ["A learned potential took the relaxation's first steps, and DFT finished it. No distortion of lower symmetry was looked for, except any that an order of spins or orbitals brings, so the crystal may be unstable against one.", "The values with spin–orbit coupling rest on a further run, with no atom moved and the spins started along c. All the others leave it out.", "The hull is built from a list of measured and predicted phases of these elements, in the same method. Most of those were relaxed by a learned potential and then loosely by DFT, which in a few left the potential's cell as it was.", "In our tests the cohesive energies of 22 transition metals missed by 0.4 eV per atom on average, and a compound carries its elements' errors in proportion.", "The states at the Fermi level are averaged over about 0.1 eV.", "The formation energy is relative to ω-Ti (lower in r²SCAN than its usual form), fcc Pt and fcc Al.", "A real form can lie above another if it is made at high pressure or temperature. DFT can also misrank two forms, as r²SCAN puts rutile above anatase, and hcp Co above bcc.", "r²SCAN can give a metal moments that are too large, or that the real one lacks, and can choose the wrong order."], "caution": "Some of these results are doubtful; see the notes after them.", "values": {"formation_energy_eV_per_atom": -0.984, "energy_above_hull_meV_per_atom": 9, "cohesive_energy_eV_per_atom": 5.64, "band_gap_eV": 0.0, "states_at_fermi_level_per_eV_per_atom": 0.48, "unenhanced_sommerfeld_coefficient_mJ_per_K2_per_mol_of_atoms": 1.12, "density_g_per_cm3": 9.75, "volume_Å3_per_atom": 15.32, "magnetic_order": "antiferromagnetic", "kind_of_order_is_decided_in_this_method": true, "net_moment_μB_per_formula_unit": 0.0, "formation_energy_with_spin_orbit_eV_per_atom": -0.979, "band_gap_with_spin_orbit_eV": 0.0, "states_at_fermi_level_with_spin_orbit_per_eV_per_atom": 0.48, "dimensions_of_bonding": 3, "is_polar": false, "nearest_neighbours_Å": {"Pt–Al": 2.54, "Ti–Ti": 2.75}, "neighbours": {"Ti": "2 Ti at 2.75 Å, 6 Pt at 2.89 Å and 6 Al at 2.89 Å", "Pt": "5 Al (3 at 2.54 and 2 at 2.75 Å) and 6 Ti at 2.89 Å", "Al": "5 Pt (3 at 2.54 and 2 at 2.75 Å) and 6 Ti at 2.89 Å"}, "shortest_distances_of_other_pairs_Å": {"Pt–Pt": 3.74, "Al–Al": 3.74}, "lowest_mixture_of_other_formulas": [{"formula": "Ti8Pt7Al15", "space_group": "Imm2", "share_of_atoms": 0.606, "formation_energy_eV_per_atom": -0.88, "structure_is_by_analogy": true}, {"formula": "TiPt", "space_group": "P2_1/m", "share_of_atoms": 0.343, "formation_energy_eV_per_atom": -1.005, "structure_is_by_analogy": true}, {"formula": "Pt2Al3", "space_group": "P-3m1", "share_of_atoms": 0.051, "formation_energy_eV_per_atom": -1.083, "structure_is_from": "the Materials Project"}], "energy_above_that_mixture_meV_per_atom": -51}, "structure": {"cell": {"a": 4.395, "c": 5.496}, "sites": [["Ti", "2a", 0, 0, 0], ["Pt", "2c", "1/3", "2/3", 0.25], ["Al", "2d", "1/3", "2/3", 0.75]], "relaxed_in": "r²SCAN", "before_relaxation": {"source": "a calculated one from the Materials Project", "space_group": "P6_3/mmc", "cell": {"a": 4.417, "c": 5.408}, "sites": [["Ti", "2a", 0, 0, 0], ["Pt", "2c", "1/3", "2/3", 0.25], ["Al", "2d", "1/3", "2/3", 0.75]]}}, "notes_on_the_results": {"notes": ["The crystal lies 9 meV per atom above another structure of this formula, one built by analogy with a form of HfPtAl, in space group P-62c. That structure has a formation energy of −0.994 eV per atom and 15.8 Å³ per atom, and is listed with 18 atoms in its primitive cell. On its own mesh of k-points, that structure's gap is zero in r²SCAN.", "The relaxed crystal is itself among the listed phases, one from the Materials Project, and the Materials Project or the COD lists a sample in its space group.", "In its magnetic order, a distortion shifts atoms by up to 0.02 Å, which is averaged out in the structure that is given."]}, "run_times": {"relaxation_and_ground_state": ["r²SCAN single point, 15 runs: from 4 s (6 atoms, 567 k-points, light settings) to 72 s (6 atoms, 648 k-points, spin-polarised, light settings) on 4 vCPUs (AMD EPYC), summing to 6.2 min.", "r²SCAN single point, 7 runs (12 atoms, spin-polarised): from 9 s (350 k-points, light settings) to 45 s (864 k-points) on 16 vCPUs (AMD EPYC), summing to 3.1 min.", "r²SCAN relaxation, 5 runs: from 14 s (6 atoms, 567 k-points, spin-polarised, 5 steps) to 75 s (12 atoms, 288 k-points, spin-polarised, 6 steps) on 16 vCPUs (AMD EPYC), summing to 3.5 min.", "r²SCAN relaxation (6 atoms, 567 k-points, 5 steps): 14 s on 4 vCPUs (AMD EPYC).", "r²SCAN single point with band energies (12 atoms, 864 k-points, bands at 120 k-points, spin-polarised): 52 s on 16 vCPUs (AMD EPYC).", "r²SCAN single point with density of states (12 atoms, 147 k-points, 1,176-point k-mesh for the density of states, spin-polarised): 19 s on 16 vCPUs (AMD EPYC).", "r²SCAN+SOC single point with density of states (12 atoms, 147 k-points, 1,176-point k-mesh for the density of states): 82 s on 16 vCPUs (AMD EPYC).", "Together these used 2.9 vCPU-hours."]}}